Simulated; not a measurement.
{"formula": "Ag2In2Te3Se", "space_group": "C2", "property": "spontaneous polarisation and its reversal", "method": {"name": "r²SCAN+rVV10, with a search for a non-polar structure from which the Berry phase could be followed, at 0 K", "program": "The DFT code, with our own scripts for that search", "known_error": "The error of these figures isn't known, since our tests against measurement counted no such run."}, "notes": ["Of six far references that were found, DFT was given only the two that a learned potential, PET-OMat, chose after relaxing each itself. No value here is the potential's.", "The search can miss a real ferroelectric, as in our tests it did NaNO₂, which reverses by turning its groups.", "The values leave out spin–orbit coupling.", "The remaining notes are on the crystal's structure and ground state.", "r²SCAN+rVV10 puts Cu's and Ag's filled d levels too high, so such a compound's gap is typically 0.6 to 1.1 eV too narrow, and can close.", "With spin–orbit coupling a gap in r²SCAN+rVV10 is usually too narrow, so it needn't be nearer the real one than the gap without."], "caution": "Some of these results are doubtful; see the notes after them.", "values": {"spontaneous_polarisation_μC_per_cm2": null, "switching_barrier_upper_bound_meV_per_atom": null, "polar_well_depth_upper_bound_meV_per_atom": null, "ideal_switching_field_upper_bound_MV_per_cm": null}, "structure": {"cell": {"a": 13.973, "b": 6.412, "c": 6.362, "beta": 116.46}, "sites": [["Ag", "4c", 0.1181, 0, 0.8545], ["In", "4c", 0.1224, 0.4795, 0.381], ["Te", "2a", 0, 0.7389, 0], ["Te", "4c", 0.2502, 0.7359, 0.7578], ["Se", "2b", 0, 0.2462, 0.5]], "relaxed_in": "r²SCAN+rVV10", "starting_structure": "a calculated one from the Open Quantum Materials Database"}, "ground_state": {"method": "r²SCAN+rVV10", "program": "dft", "energy_above_hull_meV_per_atom": 6, "magnetic_order": "none"}, "notes_on_the_results": {"notes": ["This run failed a check, so its figures are only in these notes, as calculated, and aren't given as values. The non-polar structure that was found is so distant that, without a firm path to it, it says little of the polar well.", "No polarisation or barrier is given. The reference is a non-polar structure halfway to the reversed crystal, but it has no gap, or one under 0.15 eV, in r²SCAN+rVV10 (whose gaps are usually too narrow). Each atom is taken straight to a nearby place of its kind in the reversed copy, so routes on which a group turns far, and most on which layers slide, aren't tried.", "Relaxed with its symmetry held, the reference has space group P-1, and came out 248 meV per atom above the crystal.", "With its own axes and origin, it has a = 6.074 Å, b = 6.897 Å, c = 6.901 Å, alpha = 104.3°, beta = 109.04° and gamma = 111.16°, with Ag at 2i (0.0669, 0.3698, 0.8538), In at 2i (0.4818, 0.8256, 0.6554), Te at 1a (0, 0, 0), Te at 2i (0.4743, 0.2504, 0.7538) and Se at 1g (0, 0.5, 0.5).", "Another reference, in space group Immm, lies 292 meV per atom above the crystal. It gives no polarisation, since it has no gap, or one under 0.15 eV, in r²SCAN+rVV10 (whose gaps are usually too narrow).", "The search found only far references, which take a large shear, or a shift of over 1.2 Å for some atom or 0.56 Å as a root mean square. A real crystal may well not switch by so long a route."]}, "run_times": {"this_property": ["The learned potential PET-OMat, screening of polarisation-switching paths (8 atoms, 6 paths): 17 s on 4 vCPUs (Intel Xeon).", "r²SCAN+rVV10 relaxation, 5 runs (8 atoms): from 13 s (200 k-points, 7 steps) to 44 s (96 k-points, 22 steps) on 16 vCPUs (AMD EPYC), summing to 2.2 min.", "r²SCAN+rVV10 single point (8 atoms, 392 k-points): 20 s on 16 vCPUs (AMD EPYC).", "Together these used 42 vCPU-minutes."]}}